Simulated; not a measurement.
{"material": "amorphous SiO₂/largely crystalline HfO₂ with an oxide layer of 75% La and 25% Rb", "family": "dipole layers between amorphous silica and largely crystalline hafnia", "design": {"dopant": "Rb", "codopant": "La", "share": 75}, "added_cations_1e14_per_cm2": {"La": 5.44, "Rb": 1.81}, "method": "Learned potentials made this structure. NEP89 quenched the two films, and PET-MAD relaxed them, and then, with every mass set to 25 u, melted the middle of the stack at 5000 K, held it at 3200 K for 4.5 ps, cooled it to 1400 K in 9 ps and then to 100 K, and relaxed it. r²SCAN at 500 eV (PAW, Γ point, dipole correction) then relaxed it for up to 12 steps, towards 0.12 eV/Å. Atoms tagged 0 stayed where the potentials put them, and those tagged 2 moved as one body. The undoped stacks' and crystalline oxides' values were calculated beforehand in the DFT code, with the same PAW files. A threshold shift is the vacuum step of a blank, which is the same stack with a layer of HfO₂, less this stack's.", "check_against_measurements": "This method missed its check: for six elements, differences between mean shifts were 0.32 V off, where 0.25 was allowed and predicting no change gives 0.44. That supports a large change's direction, and not its size. The other quantities are unchecked. No measured shift was compared for Rb.", "limits": "There is no silicon channel, gate metal or fixed charge, and the layer was put at the interface by hand. The potentials have no explicit long-range electrostatics. PET-MAD's energies favour large dipoles more than r²SCAN's do, so it probably exaggerates differences between layers. The slab's free faces can set its gap. The melt's height is fixed by an assumed volume for each oxide, which the added thickness mostly repeats.", "note": "This is one small glass. Its step scatters from glass to glass by 0.6 to 1.2 V, depending on the layer, so only the mean of many is a prediction. A state's shares are as the DFT code divides it among the atoms, and another division would give other shares.", "zero_of_the_shifts": "The blank only adds HfO₂ to HfO₂, which should shift nothing, yet its vacuum step lies 0.26 ± 0.05 V from that of the stack with no layer, for an unknown cause. So the zero of these shifts is unsure by about that much, and those from the blank were mostly more negative than the measured ones.", "threshold_shift_of_all_cells_V": {"mean": -1.153, "standard_error": 0.085, "cells": 126, "mean_from_the_stack_with_no_layer": -0.885}, "r2SCAN": {"vacuum_step_hafnia_less_silica_eV": -0.209, "slab_gap_eV": 3.812, "highest_filled_state_shares": {"O": 0.93, "Si": 0.0, "Hf": 0.04, "La": 0.02, "Rb": 0.0}, "lowest_empty_state_shares": {"O": 0.63, "Si": 0.17, "Hf": 0.02, "La": 0.13, "Rb": 0.05}, "threshold_shift_V": -1.471, "largest_force_left_eV_per_angstrom": 0.064, "dopants": {"La": {"effective_coordination_number": 5.08, "oxygen_bond_angstrom": 2.365, "share_of_its_oxygens_on_Si": 0.32, "share_of_its_oxygens_on_Hf": 0.86}, "Rb": {"effective_coordination_number": 6.94, "oxygen_bond_angstrom": 2.922, "share_of_its_oxygens_on_Si": 0.81, "share_of_its_oxygens_on_Hf": 0.25}}, "Si_O_Si_bridges": 42, "oxygens_on_one_Si": 13, "O_O_bonds": 0}, "structure_from_the_learned_potentials": {"cell_angstrom": [10.5, 10.5, 30.0], "elements": "O O Si O O Si O Si Si O O O Si O O O O O O O O O O Si O O O O O Si Si O Si Si O O O O Si O O O O Si Si O Si Si Si O O Si Si O Si O O O Si O O O Si O Si O O Si O O O Si O O Hf O O O Hf O Hf O O O O O O Hf O O Hf O O O O O Hf O Hf O Hf O Hf O Hf Hf O Hf Hf Hf O Hf O O Hf O O Hf O Hf O Hf O O O O O O O O Hf Hf O Hf O O O O Hf O Hf O O O La La Rb O O La O O O La La Rb O O O O O La", "tags": "101110010000011110111100011001100101111000100010100000101101001000011010121221211211122112111121122211222212222121212122112212211112111222211212111111111111111111", "positions_angstrom": [[6.768, 6.826, 11.327], [4.267, 9.809, 9.007], [2.146, 1.628, 11.957], [9.475, 4.247, 16.946], [0.592, 2.174, 11.974], [1.011, 0.326, 6.96], [6.202, 9.382, 7.086], [6.944, 10.425, 12.161], [4.406, 6.244, 7.428], [1.91, 1.123, 5.858], [3.037, 5.492, 7.819], [6.726, 3.792, 5.399], [10.164, 8.204, 6.847], [1.217, 6.525, 10.072], [5.493, 9.788, 12.41], [2.186, 0.28, 12.857], [8.52, 3.095, 11.834], [7.624, 4.59, 7.817], [2.368, 9.198, 10.745], [7.641, 0.385, 13.547], [10.014, 3.936, 13.821], [2.621, 1.196, 10.427], [8.337, 10.475, 8.077], [10.288, 6.881, 9.388], [7.386, 8.302, 9.125], [1.946, 4.017, 9.59], [7.872, 9.267, 11.48], [5.408, 3.419, 7.68], [9.9, 5.67, 8.382], [2.15, 9.14, 12.417], [4.892, 8.964, 13.728], [10.489, 1.35, 7.665], [3.357, 1.663, 6.385], [1.486, 5.076, 10.739], [8.288, 2.269, 6.745], [0.047, 4.606, 11.296], [2.537, 5.142, 11.971], [8.4, 9.328, 18.845], [7.727, 7.859, 10.641], [9.252, 4.658, 5.895], [2.946, 2.609, 7.666], [0.332, 9.541, 6.234], [3.417, 8.512, 13.213], [2.288, 4.052, 7.994], [7.985, 3.82, 6.427], [8.599, 2.178, 9.381], [7.613, 2.543, 10.619], [4.647, 9.438, 7.466], [2.81, 10.262, 9.598], [0.233, 6.815, 6.212], [1.908, 10.267, 8.184], [6.268, 4.406, 8.67], [8.918, 1.454, 7.983], [4.84, 5.424, 6.063], [4.464, 0.613, 19.349], [10.433, 8.205, 8.461], [0.776, 8.516, 12.81], [6.562, 3.7, 10.109], [7.622, 9.087, 7.74], [9.234, 7.227, 10.546], [4.16, 0.255, 6.613], [5.475, 5.844, 8.637], [10.063, 3.445, 12.322], [4.175, 7.852, 7.219], [10.364, 5.351, 6.85], [8.543, 8.26, 6.687], [1.026, 4.237, 6.993], [3.147, 4.307, 13.23], [4.647, 4.762, 13.656], [4.233, 2.712, 5.469], [6.865, 1.201, 11.125], [5.255, 3.833, 6.084], [0.574, 5.979, 18.835], [6.726, 0.738, 24.541], [6.979, 2.314, 20.505], [6.73, 4.237, 24.551], [1.475, 0.736, 24.542], [8.087, 7.728, 20.722], [2.771, 9.478, 24.172], [8.505, 6.455, 14.721], [6.677, 6.218, 20.278], [9.496, 2.486, 22.782], [8.476, 5.562, 19.507], [3.317, 10.014, 19.818], [4.036, 3.852, 17.137], [9.168, 7.738, 24.594], [6.774, 5.984, 22.589], [4.434, 3.885, 19.181], [2.814, 4.364, 20.305], [6.771, 9.487, 22.584], [1.648, 6.0, 20.509], [0.706, 0.722, 20.836], [0.292, 7.641, 20.962], [2.762, 7.541, 20.132], [6.776, 2.494, 22.587], [5.879, 4.172, 20.869], [9.916, 4.276, 18.919], [1.523, 5.982, 22.589], [2.773, 2.481, 24.175], [6.727, 7.739, 24.542], [7.02, 9.449, 20.384], [7.372, 9.082, 15.993], [8.023, 9.484, 24.168], [4.243, 9.48, 22.782], [0.109, 0.735, 23.068], [8.024, 2.484, 24.172], [5.695, 9.993, 18.903], [8.024, 5.984, 24.174], [2.772, 5.979, 24.177], [0.108, 7.734, 23.068], [3.916, 7.732, 24.599], [6.889, 0.37, 15.402], [3.921, 4.23, 24.601], [8.125, 0.674, 20.636], [5.357, 7.732, 23.071], [0.476, 9.154, 18.842], [4.246, 5.982, 22.789], [9.453, 7.618, 19.162], [1.475, 7.731, 24.544], [0.112, 4.235, 23.072], [4.988, 5.758, 19.09], [1.613, 9.283, 20.443], [9.168, 0.732, 24.593], [9.495, 9.486, 22.776], [0.726, 2.636, 18.751], [3.916, 0.726, 24.595], [1.526, 2.491, 22.588], [3.081, 2.718, 12.739], [0.317, 4.173, 20.924], [5.491, 0.823, 20.879], [4.232, 5.325, 15.789], [5.362, 4.234, 23.076], [5.56, 7.848, 20.896], [1.691, 2.528, 20.47], [6.774, 7.259, 18.336], [4.248, 2.484, 22.788], [1.522, 9.482, 22.585], [9.171, 4.233, 24.595], [5.357, 0.732, 23.069], [9.35, 7.18, 17.132], [7.491, 7.211, 16.45], [1.479, 4.234, 24.55], [8.247, 1.262, 16.573], [9.496, 5.984, 22.785], [9.589, 0.698, 18.686], [10.459, 5.572, 15.434], [10.172, 10.236, 10.601], [5.816, 2.113, 15.584], [5.894, 2.492, 18.8], [7.256, 3.34, 16.982], [5.728, 7.652, 14.134], [6.251, 5.478, 15.95], [4.891, 10.113, 14.91], [3.678, 1.654, 15.85], [4.378, 8.003, 18.471], [10.048, 9.484, 14.907], [3.53, 6.894, 16.557], [2.447, 4.506, 14.696], [3.549, 2.026, 19.846], [3.982, 0.801, 17.715], [8.446, 2.866, 19.199], [6.821, 5.795, 13.316]]}, "structure_after_r2SCAN": {"cell_angstrom": [10.5, 10.5, 30.0], "elements": "O O Si O O Si O Si Si O O O Si O O O O O O O O O O Si O O O O O Si Si O Si Si O O O O Si O O O O Si Si O Si Si Si O O Si Si O Si O O O Si O O O Si O Si O O Si O O O Si O O Hf O O O Hf O Hf O O O O O O Hf O O Hf O O O O O Hf O Hf O Hf O Hf O Hf Hf O Hf Hf Hf O Hf O O Hf O O Hf O Hf O Hf O O O O O O O O Hf Hf O Hf O O O O Hf O Hf O O O La La Rb O O La O O O La La Rb O O O O O La", "tags": "101110010000011110111100011001100101111000100010100000101101001000011010121221211211122112111121122211222212222121212122112212211112111222211212111111111111111111", "positions_angstrom": [[6.74, 6.659, 11.144], [4.267, 9.809, 9.007], [2.08, 1.548, 11.869], [9.317, 4.06, 16.66], [0.512, 2.031, 11.783], [1.011, 0.326, 6.96], [6.202, 9.382, 7.086], [6.849, 10.33, 12.07], [4.406, 6.244, 7.428], [1.91, 1.123, 5.858], [3.037, 5.492, 7.819], [6.726, 3.792, 5.399], [10.164, 8.204, 6.847], [1.203, 6.5, 10.061], [5.395, 9.677, 12.282], [2.183, 0.223, 12.796], [8.454, 3.04, 11.816], [7.624, 4.59, 7.817], [2.301, 9.159, 10.675], [7.545, 0.35, 13.421], [10.108, 3.638, 13.773], [2.644, 1.163, 10.376], [8.337, 10.475, 8.077], [10.288, 6.881, 9.388], [7.386, 8.302, 9.125], [1.902, 3.981, 9.563], [7.8, 9.149, 11.484], [5.408, 3.419, 7.68], [9.9, 5.67, 8.382], [2.066, 9.085, 12.34], [4.811, 8.768, 13.57], [10.489, 1.35, 7.665], [3.357, 1.663, 6.385], [1.434, 5.039, 10.702], [8.288, 2.269, 6.745], [0.018, 4.534, 11.292], [2.543, 5.135, 11.863], [8.293, 9.148, 18.502], [7.7, 7.771, 10.613], [9.252, 4.658, 5.895], [2.946, 2.609, 7.666], [0.332, 9.541, 6.234], [3.307, 8.376, 13.085], [2.288, 4.052, 7.994], [7.985, 3.82, 6.427], [8.599, 2.178, 9.381], [7.563, 2.473, 10.593], [4.647, 9.438, 7.466], [2.8, 10.23, 9.579], [0.233, 6.815, 6.212], [1.908, 10.267, 8.184], [6.268, 4.406, 8.67], [8.918, 1.454, 7.983], [4.84, 5.424, 6.063], [4.352, 0.47, 18.956], [10.433, 8.205, 8.461], [0.651, 8.548, 12.696], [6.53, 3.654, 10.094], [7.622, 9.087, 7.74], [9.23, 7.199, 10.538], [4.16, 0.255, 6.613], [5.475, 5.844, 8.637], [10.037, 3.302, 12.248], [4.175, 7.852, 7.219], [10.364, 5.351, 6.85], [8.543, 8.26, 6.687], [1.026, 4.237, 6.993], [3.07, 4.249, 13.106], [4.592, 4.565, 13.521], [4.233, 2.712, 5.469], [6.81, 1.106, 11.011], [5.255, 3.833, 6.084], [0.467, 5.762, 18.446], [6.594, 0.539, 24.163], [6.828, 2.096, 20.162], [6.597, 4.039, 24.173], [1.342, 0.537, 24.164], [7.96, 7.548, 20.381], [2.638, 9.28, 23.795], [8.438, 6.181, 14.438], [6.554, 6.035, 19.909], [9.364, 2.287, 22.404], [8.345, 5.417, 19.13], [3.237, 9.832, 19.475], [3.889, 3.656, 16.841], [9.035, 7.539, 24.216], [6.642, 5.786, 22.211], [4.306, 3.698, 18.864], [2.688, 4.189, 19.949], [6.638, 9.289, 22.206], [1.521, 5.823, 20.134], [0.596, 0.534, 20.46], [0.167, 7.457, 20.576], [2.636, 7.353, 19.758], [6.643, 2.296, 22.209], [5.749, 3.975, 20.487], [9.773, 4.093, 18.615], [1.39, 5.783, 22.211], [2.64, 2.283, 23.797], [6.594, 7.54, 24.165], [6.886, 9.261, 20.01], [7.371, 8.849, 15.588], [7.89, 9.286, 23.79], [4.11, 9.282, 22.404], [-0.024, 0.537, 22.69], [7.891, 2.285, 23.794], [5.6, 9.866, 18.482], [7.891, 5.786, 23.796], [2.639, 5.781, 23.799], [-0.024, 7.536, 22.69], [3.784, 7.533, 24.222], [6.79, 0.176, 15.249], [3.788, 4.032, 24.223], [7.991, 0.478, 20.307], [5.225, 7.534, 22.694], [0.389, 8.991, 18.463], [4.113, 5.784, 22.411], [9.337, 7.458, 18.832], [1.342, 7.533, 24.166], [-0.021, 4.036, 22.694], [4.913, 5.552, 18.66], [1.522, 9.108, 20.068], [9.035, 0.534, 24.215], [9.362, 9.287, 22.398], [0.584, 2.463, 18.406], [3.783, 0.528, 24.217], [1.393, 2.293, 22.21], [2.949, 2.668, 12.652], [0.188, 3.994, 20.562], [5.356, 0.601, 20.519], [4.149, 5.195, 15.601], [5.23, 4.036, 22.698], [5.428, 7.662, 20.502], [1.567, 2.347, 20.11], [6.672, 7.137, 17.993], [4.115, 2.286, 22.41], [1.389, 9.284, 22.208], [9.038, 4.034, 24.217], [5.224, 0.534, 22.692], [9.282, 7.03, 16.797], [7.418, 7.008, 16.129], [1.346, 4.036, 24.172], [8.138, 1.066, 16.385], [9.363, 5.786, 22.407], [9.479, 0.537, 18.413], [10.446, 5.41, 15.286], [10.08, 10.15, 10.61], [5.729, 1.938, 15.274], [5.695, 2.194, 18.47], [7.113, 3.173, 16.704], [5.624, 7.425, 13.894], [6.177, 5.286, 15.7], [4.82, 9.868, 14.786], [3.569, 1.477, 15.482], [4.271, 7.874, 18.136], [10.06, 9.322, 14.979], [3.41, 6.798, 16.244], [2.341, 4.526, 14.526], [3.407, 1.839, 19.503], [3.751, 0.592, 17.356], [8.279, 2.718, 18.903], [6.752, 5.54, 13.092]]}, "run_times": ["melt and quench of 2 cells with the learned potential PET-MAD, 64 runs (162 atoms): 1,971 to 5,144 s each on 4 vCPUs (AMD EPYC, Intel Xeon).", "r²SCAN relaxation, 126 runs (162 atoms): 99 to 1,410 s each on 16 vCPUs (AMD EPYC, Intel Xeon).", "HSE06 single point, 4 runs (162 atoms): 381 to 1,614 s each on 16 vCPUs (AMD EPYC, Intel Xeon)."]}